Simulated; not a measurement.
{"formula": "MoS2", "space_group": "R3m", "property": "point defect", "of": {"defect": "Mo vacancy"}, "method": {"name": "r²SCAN+rVV10 supercell at one k-point, searched from several starting structures in PBEsol, corrected for its size, and set against HSE06's band edges, with the energies of the states that are stable or nearly so from a larger supercell of 96 atoms", "program": "VASP 6.6.1, with our DFT code for the band edges and the permittivity, and pydefect 0.10.1 for the correction", "known_error": "This sort of defect wasn't checked systematically, but donors' levels deeper than 0.1 eV were 0.4 eV from measured ones on average, and anion vacancies' 0.6 eV; formation energies were 0.5 eV off for Schottky and Frenkel pairs, nearly all in halides, and a like calculation of neutral oxygen vacancies was 0.8 eV off; those tests had no larger supercell."}, "notes": ["Charges from +2 to −4 were calculated, in a supercell of 48 atoms whose images lie 9.6 Å apart. There, at one mean-value k-point, away from Γ, VASP relaxed 50 defect structures with PBEsol, and then, with r²SCAN+rVV10, the best at each charge that the defect held. A relaxation stops, often at its first step in the second functional, once it is predicted to gain under 4 meV more in the first or 8 meV in the second, and that gain is counted. One that runs out of steps may have up to 50 meV left. The size correction (after Kumagai and Oba) uses a static permittivity of 5.9 to 15.0 by axis.", "At a charge of −2 or above, the vacancy's holes can bond the anions around it in many ways. So further starting structures brought those anions together, or moved one towards the empty site. The most promising new structures, if any, were also relaxed in r²SCAN+rVV10, and count where it finds them clearly lower. A still lower one isn't ruled out."], "caution": "Some of these results are doubtful; see the notes after them.", "values": {"host_band_gap_eV": 1.42, "stable_charges": null, "transition_levels": [{"charges": "0/-1", "above_valence_band_eV": null, "below_conduction_band_eV": null}, {"charges": "-1/-2", "above_valence_band_eV": null, "below_conduction_band_eV": null}], "formation_energy_with_fermi_level_at_valence_band_top_eV": {"0": null, "-1": null, "-2": 5.82, "-3": 7.4, "-4": 8.86}, "formation_energy_with_fermi_level_in_mid_gap_eV": null, "growth_for_these_energies": {"favours_the_defect": "most", "chemical_potentials_from_elements_at_0_K_eV": {"Mo": -2.97}, "in_equilibrium_with": ["elemental S"]}, "opposite_growth": {"chemical_potentials_from_elements_at_0_K_eV": {"Mo": 0.0}, "in_equilibrium_with": ["elemental Mo"], "adds_to_formation_energy_eV": 2.97}, "unpaired_electrons": {"0": 0, "-1": 1, "-2": 0}}, "structure": {"cell": {"a": 3.175, "c": 18.582}, "sites": [["Mo", "3a", 0, 0, 0], ["S", "3a", 0, 0, 0.2497], ["S", "3a", 0, 0, 0.417]], "relaxed_in": "r²SCAN+rVV10", "starting_structure": "a measured one from the Crystallography Open Database"}, "ground_state": {"method": "r²SCAN+rVV10", "program": "our DFT code", "energy_above_hull_meV_per_atom": 0, "magnetic_order": "none"}, "notes_on_the_results": {"notes": ["Aligned by the mean electrostatic potential, HSE06's valence-band top lies 0.28 eV below r²SCAN+rVV10's, and its conduction-band bottom 0.10 eV above r²SCAN+rVV10's, whose gap is 1.04 eV with the supercell's settings. Unless it is said below, a deep level stays put while those edges move, so its depth changes by that edge's shift.", "With r²SCAN+rVV10, VASP also relaxed the states that are stable or nearly so in a larger supercell, of 96 atoms whose images lie 12.7 Å apart, and corrected them likewise. That changed their energies by +0.23 eV at 0, +0.21 eV at −1, +0.43 eV at −2, +0.68 eV at −3 and +0.60 eV at −4. The results include those changes, while the structures, the relaxation that follows a capture and the energy of any state that wasn't run there are the first cell's. Counting from the valence-band top, the first cell alone gave (0/−1) at 0.31 eV; (−1/−2) at 0.70 eV; (−2/−3) at 1.32 eV. Not all of that is settled. A still larger cell might move (−1/−2) and the formation energy by up to as much again, either way.", "Not every state passed its checks in the larger supercell: at a charge of +1, a carrier that was held in the first cell didn't stay localised there. So that cell gives no settled energy at a charge of +1. Any figure for that charge is only rough, and takes its change from the nearest states that passed, as +0.23 eV at +1.", "At so high a charge as −3 and −4, a cell of twice the volume isn't known to be more accurate than the first, so what rests on its change there is less sure.", "It isn't known whether the defect can turn positive.", "At a charge of −2, its 6 nearest S (at first 2.40 Å away) move by up to 0.1 Å outwards and 0.7 Å inwards, and two S have formed a bond of 2.05 Å. At a charge of −1, with one unpaired electron and 61% of the atoms' spin on two Mo, its 6 nearest S (at first 2.40 Å away) move by up to 0.1 Å outwards and 0.7 Å inwards, and two S have formed a bond of 2.05 Å. At a charge of 0, one S atom nearby moves 1.6 Å towards the site, and then has 1 S at 2.05 Å and 2 Mo at 2.41 to 2.44 Å.", "At a charge of −4 it or the atoms near it can rearrange, but the best such structure that was found seems to miss being stable by 0.19 eV (which isn't settled) where it comes nearest: its 6 nearest S (at first 2.40 Å away) move about 0.05 Å outwards.", "No figures are given for its capture of a hole at a charge of −2, since the larger supercell changed the energies of the two charges very unequally, but the atoms' relaxation between them was calculated only in the smaller one.", "This method gives each carrier all of its band edge's move from r²SCAN to HSE06, or none of it, though a carrier may really take a part. Carriers that several atoms near the defect share, or that spread widely only in the larger supercell, are given none, which may leave the calculated state too low at a charge of +2, +1, 0, −1 and −2. So the energy at a charge of +2, +1, 0 or −1 turns on that, and isn't settled. That leaves the list of stable charges, the formation energy in mid-gap and the levels (0/−1) and (−1/−2) unsettled.", "These numbers aren't settled, and are only for information. The charges that came out stable are 0, −1 and −2. With the Fermi level at the valence-band top, the formation energy came out at 5.36 eV at a charge of +2, 4.97 eV at +1, 4.61 eV at 0 and 4.91 eV at −1. Counted from the valence-band top, the runs put the level (0/−1) at 0.30 eV and the level (−1/−2) at 0.91 eV. In mid-gap the formation energy came out at 4.20 eV.", "The size correction reaches 3.9 eV in the first supercell, so the energy at a charge of −3 and −4 is less sure. Only the nearest neighbours are listed, so longer bonds may be left out.", "The remaining notes are on the crystal's structure and ground state.", "At its size, the gap in r²SCAN+rVV10 is typically 20 to 40% too narrow, by our tests, and can be under half the real one."]}, "run_times": {"this_property": ["Our DFT code, r²SCAN single point, 2 runs (3 atoms): 2 s (196 k-points) and 3 s (722 k-points) on 4 vCPUs (AMD EPYC).", "Our DFT code, r²SCAN single point with band energies, 3 runs (3 atoms): from 6 s (196 k-points, bands at 38 k-points) to 9 s (196 k-points, bands at 151 k-points) on 4 vCPUs (AMD EPYC), summing to 23 s.", "Our DFT code, HSE06 single point with band energies (3 atoms, 432 k-points, bands at 2 k-points): 18 s on 16 vCPUs (AMD EPYC).", "Our DFT code, r²SCAN DFPT Γ-point phonons, permittivity and Born charges with their ground state (3 atoms, 338 k-points, further k-points of its own for the field's response): 28 s on 4 vCPUs (AMD EPYC).", "pydefect, finite-size charge corrections, 61 runs: 2 to 5 s each on 4 vCPUs, summing to 2.4 min.", "Its runs, timed or not, include those on the perfect crystal, and any on an element, but not those behind its hull of competing phases."]}}